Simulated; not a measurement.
{"formula": "Er3CoGaS7", "space_group": "P6_3", "property": "magnetic ground state among collinear orders", "method": {"name": "r²SCAN", "program": "our DFT code", "known_error": "On insulators without a U in our tests, it told rightly whether a magnet has a net moment or is an antiferromagnet in 124 of 135, missed measured ordered moments by 0.4 μB on average, and gave an order to 9 of 22 that really have none. Its competing phases and elements may have used one too. Put on one zero, their energies agreed within 0.13 meV per atom in nine of ten, but about one magnetic run in fifty ended in another state."}, "notes": ["The moments are spins alone, and a site's is that within a sphere whose radius is about 0.4 of its atom's shortest bond.", "A label such as S3 counts that element's sites, in the structure's order.", "Er is calculated as trivalent, with its 4f electrons held in the core, so their moment and levels are left out. Its PAW file is pslibrary's, regenerated with an added f projector that was set by agreement with VASP."], "caution": "Some of these results are doubtful; see the notes after them.", "structure": {"cell": {"a": 9.509, "c": 6.121}, "sites": [["Er", "6c", 0.1554, 0.3774, 0], ["Co", "2a", 0, 0, 0.33], ["Ga", "2b", "1/3", "2/3", 0.4274], ["S", "2b", "1/3", "2/3", 0.7937], ["S", "6c", 0.0876, 0.5679, 0.2667], ["S", "6c", 0.1043, 0.2372, 0.5948]], "relaxed_in": "r²SCAN", "starting_structure": "a calculated one from the Materials Project"}, "values": {"magnetic_order_without_4f_moments": "antiferromagnetic", "kind_of_order_is_decided_in_this_method": false, "net_moment_without_4f_moments_μB_per_formula_unit": 0.0, "site_moments_without_4f_moments_μB": {"Co": [2.42, -2.42], "S3": [0.11, -0.11]}, "list_of_orders": [{"order": "the ground state's order (spins opposed in none of the Co–Co pairs at 3.06 Å and 1/3 at 9.51 Å)", "energy_meV_per_magnetic_atom": -22}, {"order": "spins opposed in none of the Co–Co pairs at 3.06 Å and 2/3 at 9.51 Å", "energy_meV_per_magnetic_atom": -22}, {"order": "spins opposed in half of the Co–Co pairs at 3.06 Å and none at 9.51 Å", "energy_meV_per_magnetic_atom": -2.5}, {"order": "spins opposed in all of the Co–Co pairs at 3.06 Å and none at 9.51 Å", "energy_meV_per_magnetic_atom": -1.8}, {"order": "parallel spins", "energy_meV_per_magnetic_atom": 0}]}, "ground_state": {"method": "r²SCAN", "program": "our DFT code", "energy_above_hull_meV_per_atom": 37}, "notes_on_the_results": {"notes": ["By their coarse meshes of k-points, the list's energies can be several meV off.", "The magnetic order is undecided, since the states that were compared may fill their orbitals differently. The values are for the one that ends lowest. Spins are parallel out to 9.18 Å, and opposed in 1/3 of the Co–Co pairs at 9.51 Å and in 1/3 at 9.99 Å. The spins form (100) layers 8.2 Å apart, two up and two down.", "This is the lowest state found from 17 collinear starts. The list's distances and energies, per Co, are from rougher runs with fewer k-points, on one structure close to the final one. With the two compared states relaxed and with the full k-points, this state lies 22 meV per Co below parallel spins.", "This order drops a symmetry axis through the Co ions, whose partly filled d level can then take a filling of its orbitals that parallel spins may have missed. So its difference from parallel spins may not be a coupling of the spins, and the order is in doubt.", "In its magnetic order, a distortion shifts atoms by up to 0.03 Å, which is averaged out in the structure that is given. Before that averaging, half of Co has 6 S at 2.43 to 2.54 Å and half has 6 S at 2.42 to 2.56 Å.", "Without a U, the gap in r²SCAN of a compound with moments on an open d shell can be several times too narrow."]}}